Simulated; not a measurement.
{"formula": "KZn4P3", "space_group": "R-3m", "property": "vacancy", "of": {"defect": "Zn vacancy", "site": ["Zn", "6c", 0, 0, 0.1964], "charge": 0}, "method": {"name": "r²SCAN supercell, relaxed in a fixed cell", "program": "dft", "known_error": "In 25 pure metals the vacancy's energy was 0.3 eV from the measured one on average and up to 1.1 eV off, and five vacancies other than O's in compounds with a gap were 0.2 to 1.1 eV too low; no alloy or metallic compound was checked, and of magnetic compounds only two oxides, whose O vacancies were 0.3 and 0.9 eV too high."}, "notes": ["It is in a supercell of 64 atoms that repeats every 10.6 Å.", "In the compound the chemical potential of Zn is at most its element's, and wherever it is lower, the vacancy costs less by as much.", "This functional tends to spread holes that may really be localised, with a distortion and a deep level, and no starting structure was made to localise a single one.", "Only the neutral defect was calculated, though in a crystal with a gap a charged one may cost less.", "An element's sites are numbered in the order in which the structure lists them."], "caution": "Some of these results are doubtful; see the notes after them.", "values": {"formation_energy_with_its_atom_put_in_its_element_eV": 0.79, "the_same_with_no_atom_moved_eV": 1.34, "element_as": "hcp Zn (space group P6_3/mmc)", "change_of_net_moment_muB": 0.0}, "structure": {"cell": {"a": 4.015, "c": 34.23}, "sites": [["K", "3a", 0, 0, 0], ["Zn", "6c", 0, 0, 0.1964], ["Zn", "6c", 0, 0, 0.4134], ["P", "3b", 0, 0, 0.5], ["P", "6c", 0, 0, 0.265]], "relaxed_in": "r²SCAN", "starting_structure": "a measured one from the Crystallography Open Database"}, "ground_state": {"method": "r²SCAN", "program": "dft", "energy_above_hull_meV_per_atom": 0, "magnetic_order": "none"}, "notes_on_the_results": {"notes": ["Of the sites that DFT relaxed, the cheapest is Zn1.", "Relaxing moves the nearest atoms: 4 P by between 0.03 Å inwards and 0.09 Å outwards. The distances that shorten by 0.4 Å or more, to under 3.6 Å, are 1 P–Zn from 2.96 to 2.56 Å and 1 Zn–Zn from 4.02 to 3.50 Å.", "The crystal's gap in r²SCAN is 0.73 eV, and the vacancy leaves 2.0 holes in the valence band or near it. Electrons or holes crowd the band of so small a cell, and an estimate of that, 0.41 eV, has been taken off the energy. Even so, the vacancy's energy can lie 0.5 eV from a lone one's.", "One K lies 7.7 Å away, about as far as the supercell reaches, yet its bond to one Zn, which is 6.1 Å from the defect, goes from 3.60 to 3.75 Å. So the distortion may be that of the defect and its copies together, and a lone one's may differ. A learned potential (PET-OMat) gave DFT its first guess. It also pushed the atoms around this vacancy to look for other minima, and the lowest that it reached in that way led DFT to a higher form. From the undistorted crystal, DFT reached the same energy. Two further starting structures for DFT, on one of the sites, had a new bond between two of the vacancy's anions. Those gave no clearly lower form. Also relaxed: Zn1 from a pushed guess, 0.33 eV higher, but 0.08 eV lower without our estimates for crowded bands (its largest move is P's 0.96 Å and its shortest new contact is P–P at 2.27 Å). A further site was relaxed only with that potential, which puts Zn2 higher, though it can misrank them.", "The remaining notes are on the crystal's structure and ground state.", "Learned potentials relaxed some other structures of this formula and put them higher, and DFT didn't calculate them, so one may still be lower.", "At its size, the gap in r²SCAN is typically 20 to 40% too narrow, by our tests, and can be under half the real one."]}, "run_times": {"this_property": ["The learned potential PET-OMat, relaxations of a supercell with a vacancy (63 atoms, 2 defect positions): 50 s on 16 vCPUs (AMD EPYC).", "r²SCAN relaxation in a fixed cell, 6 runs (12 k-points): from 28 s (64 atoms, 5 steps) to 89 s (63 atoms, 6 steps) on 16 vCPUs, summing to 4.9 min.", "r²SCAN single point, 9 runs: from 11 s (8 atoms, 96 k-points) to 10 min (64 atoms, 36 k-points) on 4 vCPUs, summing to 38 min.", "r²SCAN single point, 5 runs (63 atoms, 12 k-points, spin-polarised): 54 to 85 s each on 16 vCPUs (Intel Xeon), summing to 5.1 min.", "r²SCAN single point, 2 runs (63 atoms, 12 k-points): 4 s and 5 s (spin-polarised) on one H100 GPU.", "Together these used 5.4 vCPU-hours and 9 s of an H100.", "Its runs, timed or not, include those on the perfect crystal, but not any shared ones behind its element's energy."]}}